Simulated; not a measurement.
{"formula": "GaVO4", "space_group": "Cmcm", "property": "spin–orbit splittings at the band edges", "method": {"name": "r²SCAN with spin–orbit coupling", "program": "dft", "known_error": "In our tests on 11 semiconductors with no atom heavier than tellurium, r²SCAN's split-off energies were typically 5% under the measured ones (in Carrier and Wei, arXiv:cond-mat/0403409), while its gaps are usually too narrow, and its spin splittings have had only one test against measurement (Sakano et al., arXiv:1205.3005)."}, "notes": ["The bands, and so the gap, were made self-consistent with spin–orbit coupling, with no atom moved.", "The crystal has an inversion, which with time reversal keeps every level twofold, so no band's spins are split.", "Coordinates of k are in the reciprocal axes of the conventional cell.", "The remaining notes are on the crystal's structure and ground state.", "In our tests on thirteen oxides of pentavalent V, the gap in r²SCAN was from 13% narrower than the measured one to 30% wider, and more often wider."], "structure": {"cell": {"a": 5.577, "b": 8.191, "c": 6.017}, "sites": [["Ga", "4a", 0, 0, 0], ["V", "4c", 0, 0.358, 0.25], ["O", "8f", 0, 0.238, 0.0297], ["O", "8g", 0.2337, 0.9794, 0.25]], "relaxed_in": "r²SCAN", "starting_structure": "a calculated one from the Alexandria database"}, "values": {"r²SCAN_gap_without_the_coupling_eV": 3.56, "r²SCAN_gap_with_the_coupling_eV": 3.56, "valence_top_at": "Γ", "conduction_bottom_at": "near k = (0.21, 1, 0)", "valence_spin_splitting_meV": 0, "valence_spin_splitting_coefficient_α_eV_Å": 0, "conduction_spin_splitting_meV": 0, "conduction_spin_splitting_coefficient_α_eV_Å": 0}, "ground_state": {"method": "r²SCAN", "program": "dft", "energy_above_hull_meV_per_atom": 0, "magnetic_order": "none"}, "notes_on_the_results": {"notes": ["Without the coupling, neither edge is a threefold level that lies clear of the other bands, so no split-off energy is given."]}, "run_times": {"this_property": ["r²SCAN+SOC single point with band energies (12 atoms, 60 k-points, with a search for the band edges): 89 s on 16 vCPUs (Intel Xeon)."]}}